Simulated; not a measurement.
{"formula": "CaCuP", "space_group": "P6_3/mmc", "property": "point defect", "of": {"defect": "interstitial H"}, "method": {"name": "r²SCAN supercell at one k-point, searched from several starting structures in PBEsol, corrected for its size, and set against HSE06's band edges", "program": "VASP 6.6.1, with our DFT code for the band edges and the permittivity, and pydefect 0.10.1 for the correction", "known_error": "Hydrogen's levels were 0.07 eV from measured ones on average in eight semiconductors; formation energies were 0.5 eV off for Schottky and Frenkel pairs, nearly all in halides, and a like calculation of neutral oxygen vacancies was 0.8 eV off; those tests had no host whose gap r²SCAN closes."}, "notes": ["Charges from +1 to −1 were calculated, in a supercell of 48 atoms whose images lie 10.5 Å apart. There, at one mean-value k-point, away from Γ, VASP relaxed eleven defect structures with PBEsol, and then, with r²SCAN, the best at each charge that the defect held. A relaxation stops, often at its first step in the second functional, once it is predicted to gain under 4 meV more in the first or 8 meV in the second, and that gain is counted. One that runs out of steps may have up to 50 meV left. The size correction (after Kumagai and Oba) uses a static permittivity of 16.1 to 19.3 by axis, from our DFT code's perturbation theory with r²SCAN. That functional gives this crystal next to no gap, so the permittivity is a rough one, from a coarse k-mesh that avoids the points of high symmetry, and with the response to a field in HSE06.", "H₂ is taken as no richer than at 1000 K and 1 bar, and all else is at 0 K."], "caution": "Some of these results are doubtful; see the notes after them.", "structure": {"cell": {"a": 4.01, "c": 7.895}, "sites": [["Ca", "2a", 0, 0, 0], ["Cu", "2c", "1/3", "2/3", 0.25], ["P", "2d", "1/3", "2/3", 0.75]], "relaxed_in": "r²SCAN", "starting_structure": "a calculated one from the Materials Project"}, "values": {"host_band_gap_eV": 0.41, "stable_charges": [0, -1], "transition_levels": [{"charges": "0/-1", "above_valence_band_eV": 0.01, "below_conduction_band_eV": 0.4, "kind": "shallow acceptor"}], "formation_energy_with_fermi_level_at_valence_band_top_eV": {"0": 0.92, "-1": 0.93}, "formation_energy_with_fermi_level_in_mid_gap_eV": 0.72, "growth_for_these_energies": {"favours_the_defect": "most", "chemical_potentials_from_elements_at_0_K_eV": {"H": -0.71}, "in_equilibrium_with": ["H₂ gas at 1000 K and 1 bar"]}}, "ground_state": {"method": "r²SCAN", "program": "our DFT code", "energy_above_hull_meV_per_atom": 0, "magnetic_order": "none"}, "notes_on_the_results": {"notes": ["Aligned by the mean electrostatic potential, HSE06's valence-band top lies 0.32 eV below r²SCAN's, and its conduction-band bottom 0.12 eV above r²SCAN's, whose bands overlap by 0.03 eV with the supercell's settings. Since its bands meet or nearly do, r²SCAN's edges needn't be the same states as HSE06's, so whatever rests on them is rough. Unless it is said below, a deep level stays put while those edges move, so its depth changes by that edge's shift.", "The level (0/−1) is shallow: no deeper state of its hole was found by a search that began in PBEsol, and a hydrogen-like model with a calculated band mass of 0.23 free-electron masses binds it by roughly 0.011 eV.", "At a charge of −1, it has 1 Cu at 1.61 Å and 3 Ca at 2.23 to 2.27 Å.", "With the Fermi level at the valence-band top, the formation energy is 2.31 eV at a charge of +1. By these runs that charge is never stable, and in a larger cell the defect may not keep it.", "Only its likeliest places were calculated, so a lower one may have been missed. With so narrow a gap in r²SCAN the bands are far from parabolic, so the band mass is rough, and so is a shallow level's depth. Only the nearest neighbours are listed, so longer bonds may be left out.", "The remaining notes are on the crystal's structure and ground state.", "The ground state's bands, in r²SCAN, touch or overlap only slightly, and that functional can close a real gap."]}, "run_times": {"this_property": ["Our DFT code, r²SCAN single point (6 atoms, 108 k-points): 5 s on 4 vCPUs (AMD EPYC).", "Our DFT code, HSE06 single point with band energies (6 atoms, 196 k-points, bands at 2 k-points): 32 s on 16 vCPUs (AMD EPYC).", "Our DFT code, r²SCAN single point with band energies (6 atoms, 196 k-points, bands at 4 k-points): 7 s on 4 vCPUs (AMD EPYC).", "Our DFT code, r²SCAN DFPT permittivity and Born charges with their ground state (6 atoms, 108 k-points): 2.4 min on 4 vCPUs (AMD EPYC).", "Our DFT code, HSE06 DFPT permittivity and Born charges with their ground state (6 atoms, 108 k-points): 12 min on 16 vCPUs (AMD EPYC).", "Our DFT code, r²SCAN DFPT Γ-point phonons with their ground state (6 atoms, 108 k-points): 7.9 min on 4 vCPUs (AMD EPYC).", "pydefect, finite-size charge corrections, 11 runs: 2 to 3 s each on 4 vCPUs, summing to 25 s.", "Its runs, timed or not, include those on the perfect crystal, and any on an element, but not those behind its hull of competing phases."]}}